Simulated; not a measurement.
{"formula": "Sc2NTe", "space_group": "R-3m", "property": "optical response and colour of a metal", "method": {"name": "r²SCAN", "program": "dft", "known_error": "In our tests on 21 metals, its reflectance near 633 nm missed the measured one by 4 percentage points in the median, but by 19 to 28 in copper, TiN and AuAl₂, and in an earlier test by 38 in VN."}, "notes": ["The spectrum is that of independent particles, without local fields or spin–orbit coupling. The free electrons' damping isn't calculated, but taken as 0.1 eV. The transitions between bands are smeared by 0.1 eV, and their lifetimes, which would smooth peaks and dips, are left out.", "A reflectance is a flat surface's at normal incidence, and the colour is that of its mirror reflection in daylight. They and ε are means over polarisations. The film is free-standing and has that mean ε, and the sunlight is AM1.5G. The sphere is far smaller than the wavelength, and a value for a range is a mean over photon energy. The dip is the lowest clear local minimum from 390 to 750 nm, and its place is only rough.", "The lowest plasmon is taken as the first energy at which ε₁ rises through zero with an ε₂ under 2, or under 5 if that zero is sharp. The strongest peak of energy loss can lie far higher. Over 8 eV ε₁ often grazes zero, so the plasmon can be many eV wide, and another zero could have counted. Its energy hasn't been tested against measurement."], "values": {"unscreened_plasma_energy_of_free_electrons_eV": 3.41, "least_unscreened_plasma_energy_over_polarisations_eV": 1.16, "polarisation_of_plasmon_and_onset": "across c", "lowest_plasmon_eV": 17.4, "interband_onset_eV": null, "reflectance_percent": {"450 nm": 35, "550 nm": 35, "633 nm": 33, "650 nm": 33}, "permittivity_at_633_nm": {"ε1": 9.9, "ε2": 7.9}, "dip_in_reflectance": {"wavelength_nm": 730, "reflectance_percent": 29}, "interband_ε2": {"0.5 eV": 2.9, "0.75 eV": 7.4, "1 eV": 12, "1.25 eV": 9.8, "1.5 eV": 5.9, "2 eV": 8.3, "3 eV": 9.5, "5 eV": 8.6}, "colour_CIELAB": {"L*": 66, "a*": -1, "b*": -1, "C*": 1}, "sunlight_absorbed_by_an_opaque_piece_percent": 59, "daylight_through_a_10_nm_film_percent": 39, "width_of_hyperbolic_range_eV": 0.37, "absorption_of_a_small_sphere_in_water_um2_per_um3": {"400 to 700 nm": 13, "700 to 1350 nm": 9.9}, "mean_interband_ε2_from_800_to_2500_nm": 8.4}, "structure": {"cell": {"a": 3.518, "c": 19.409}, "sites": [["Sc", "6c", 0, 0, 0.275], ["N", "3a", 0, 0, 0], ["Te", "3b", 0, 0, 0.5]], "relaxed_in": "r²SCAN", "starting_structure": "a guess, made by putting other elements into a known structure and scaling its cell"}, "ground_state": {"method": "r²SCAN", "program": "dft", "energy_above_hull_meV_per_atom": 268, "magnetic_order": "none"}, "notes_on_the_results": {"notes": ["The free electrons' plasma energy is 3.41 eV (4.1 across c and 1.2 along c). The plasmon is given for light polarised across c, where the crystal conducts best. That polarisation's ε₁ first rises through zero at 1.55 eV, but with an ε₂ of 5.4 that is too damped to count as a plasmon. The lowest zero that is sharp, or has little loss, is the plasmon at 17.40 eV.", "Up to 8 eV, the mean ε₂ of the transitions between bands has local peaks of 12 at 1.0 eV and 12 at 2.6 eV. For light polarised across c, the ε₂ of the transitions between bands is already over 1 at 0.3 eV, the lowest energy that is looked at, so no onset is given. A clear window, in which it stays under 1 just above the plasmon, is looked for only where the plasmon lies under 5 eV.", "At 633 nm, by axis, ε is 5.1 + 6.6i across c and 19 + 11i along c. Depending on the polarisation, it reflects 29% across c and 43% along c, a contrast of 15 points by the unrounded values.", "Between 0.5 and 5 eV, a small sphere of it in water absorbs with its most prominent peak at 1.48 eV, where its cross-section for each volume is 17 μm² per μm³ and ε is −1.5 + 6.0i for the polarisation that absorbs most. By 5 eV that cross-section has risen further, to 39. The sphere's plasmon needs ε₁ near −3.5 and a small ε₂.", "From 0.32 eV to 0.69 eV the crystal is hyperbolic: ε₁ is negative for one polarisation and positive for another, and in both larger in size than ε₂. The loss matters least at 0.48 eV, where ε is −53 + 19i across c and 11 + 1.2i along c. Its lower end is set by the positive ε₁, and just beyond it ε is 3.6 + 4.1i along c. Its upper end is set by the negative ε₁, and just beyond it ε is −15 + 15i across c."]}, "run_times": {"this_property": ["r²SCAN single point with independent-particle optics (4 atoms, 864 k-points, 54 bands, k·p interpolation between the k-points): 20 s on 4 vCPUs (AMD EPYC)."]}}